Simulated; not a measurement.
{"formula": "LaAg6In6", "space_group": "Immm", "property": "electric field gradients and quadrupole couplings", "method": {"name": "r²SCAN", "program": "dft", "known_error": "In our tests on 74 crystals, 83 quadrupole couplings of various elements lay typically 10% from the measured ones, and within 25% four times in five, though small ones can be far off."}, "notes": ["The gradients are for atoms at rest. Vzz is the tensor's principal value of largest size. A coupling is the size of eQVzz/h, for the isotope's tabulated quadrupole moment Q (Stone, IAEA, INDC(NDS)-0833, 2021). A site's number counts its element's sites in the structure's order.", "Spin–orbit coupling is left out, which can move the gradients at and beside In. In our tests it moved some heavy elements' by next to nothing, and Bi's in Bi₂Se₃ by over half."], "caution": "Some of these results are doubtful; see the notes after them.", "structure": {"cell": {"a": 5.801, "b": 9.691, "c": 9.841}, "sites": [["La", "2a", 0, 0, 0], ["Ag", "4h", 0, 0.2696, 0.5], ["Ag", "8k", 0.25, 0.25, 0.25], ["In", "4g", 0, 0.3463, 0], ["In", "4i", 0, 0, 0.3469], ["In", "4j", 0.5, 0, 0.1929]], "relaxed_in": "r²SCAN", "starting_structure": "a calculated one from the Alexandria database"}, "values": {"sites": {"La": {"Vzz_1e21_V_per_m2": -2.73, "asymmetry": 0.36, "isotope": "139La", "quadrupole_coupling_size_MHz": 13.6, "highest_NQR_line_MHz": 2.87}, "Ag1": {"Vzz_1e21_V_per_m2": 2.97, "asymmetry": 0.79}, "Ag2": {"Vzz_1e21_V_per_m2": 2.77, "asymmetry": 0.55}, "In1": {"Vzz_1e21_V_per_m2": -9.8, "asymmetry": 0.6, "Vzz_axis": "along b (towards a neighbouring In)", "isotope": "115In", "quadrupole_coupling_size_MHz": 183, "highest_NQR_line_MHz": 29.6}, "In2": {"Vzz_1e21_V_per_m2": 10.5, "asymmetry": 0.05, "Vzz_axis": "along a", "isotope": "115In", "quadrupole_coupling_size_MHz": 195, "highest_NQR_line_MHz": 32.5}, "In3": {"Vzz_1e21_V_per_m2": 10.0, "asymmetry": 0.52, "Vzz_axis": "along c", "isotope": "115In", "quadrupole_coupling_size_MHz": 187, "highest_NQR_line_MHz": 30.4}}}, "ground_state": {"method": "r²SCAN", "program": "dft", "energy_above_hull_meV_per_atom": 0, "magnetic_order": "none"}, "notes_on_the_results": {"notes": ["By Löwdin's projections, In1's p orbital along the axis of Vzz holds 0.82 electrons, and the two across it 0.74 each on average; In2's p orbital along the axis of Vzz holds 0.60 electrons, and the two across it 0.83 each on average; In3's p orbital along the axis of Vzz holds 0.67 electrons, and the two across it 0.86 each on average. These counts move charge from anions to cations, so they compare only between sites with like neighbours, and to about 0.03 electron. In our tests such counts followed large changes of a gradient, but not always those of about 10%.", "At La, Ag1 and Ag2, a coarser mesh of k-points may change the gradient by up to a quarter, or by 0.04 × 10²¹ V/m² where it is small."]}, "run_times": {"this_property": ["r²SCAN single point with electric field gradients, 2 runs (13 atoms): 15 s (320 k-points) and 24 s (768 k-points) on 16 vCPUs (AMD EPYC).", "r²SCAN single point (13 atoms, 320 k-points): 18 s on 16 vCPUs (AMD EPYC).", "Together these used 15 vCPU-minutes."]}}